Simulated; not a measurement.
{"formula": "LaPO4", "space_group": "P2_1/c", "property": "the elastic constants, and the bulk, shear and Young's moduli, in HSE06+D3", "method": {"name": "small strains in HSE06, starting from the crystal as relaxed in HSE06+D3", "program": "dft", "run_in": "HSE06+D3", "as_run": ["The DFT code strained the relaxed crystal in HSE06+D3. Its stresses are corrected for a coarse k-mesh by runs of r²SCAN+rVV10."], "in_general": "The crystal is relaxed in HSE06, with D3 dispersion if its ground state is in HSE06+D3 or has layers, chains or molecules, and strained slightly along each independent direction, in its magnetic order. Each cell's atoms are relaxed on a coarse k-mesh, and r²SCAN's change of stress on a fine one corrects for that, except in magnetic, correlated or nearly gapless insulators. The moduli are Hill's means at 0 K. The DFT code relaxes the crystal and each strained cell's atoms, and gives the stresses. Our own scripts combine them and fit the constants."}, "notes": ["The DFT code strained the relaxed crystal in HSE06+D3. Its stresses are corrected for a coarse k-mesh by runs of r²SCAN+rVV10."], "values": {"bulk_modulus_in_HSE06+D3_in_GPa": 122, "shear_modulus_in_HSE06+D3_in_GPa": 57, "Young's_modulus_in_HSE06+D3_in_GPa": 149}, "structure": {"cell": {"a": 6.454, "b": 7.032, "c": 8.222, "beta": 126.49}, "sites": [["La", "4e", 0.1802, 0.1598, 0.2815], ["P", "4e", 0.3092, 0.6638, 0.1961], ["O", "4e", 0.1177, 0.6685, 0.6197], ["O", "4e", 0.1968, 0.5074, 0.2521], ["O", "4e", 0.3298, 0.6075, 0.0259], ["O", "4e", 0.4156, 0.2148, 0.1275]], "relaxed_in": "HSE06+D3", "starting_structure": "a measured one from the Crystallography Open Database"}, "notes_on_the_results": {"notes": ["Elastic constants in GPa (atoms relaxed under strains of about 1%, x along a and y in the plane of a and b): C₁₁ = 265, C₁₂ = 74.6, C₁₃ = 71.6, C₂₂ = 223, C₂₃ = 71.7, C₃₃ = 199, C₄₄ = 50.3, C₅₅ = 46.5, C₆₆ = 49.5, C₁₅ = −2.7, C₂₅ = −17.9, C₃₅ = −17.6, C₄₆ = −13.4.", "A polycrystal, by Hill's mean: bulk modulus 122 GPa, shear modulus 57.4 GPa, Young's modulus 149 GPa, Poisson's ratio 0.30.", "Held at the hybrid's lattice and not its own, and with its atoms relaxed, r²SCAN+rVV10 gives a bulk modulus of 132 GPa and a shear modulus of 58.9 GPa."]}, "run_times": {"this_calculation": ["r²SCAN+rVV10 relaxation in a fixed cell for the elastic constants, 9 runs (24 atoms, 60 k-points): from 45 s (5 steps) to 5.9 min (6 steps) on 16 vCPUs, summing to 16 min.", "HSE06+D3 relaxation in a fixed cell for the elastic constants, 8 runs (24 atoms, 12 k-points): from 95 s (6 steps) to 7.8 min (5 steps) on 16 vCPUs, summing to 27 min.", "r²SCAN+rVV10 single point for the elastic constants, 8 runs (24 atoms, 12 k-points): 12 to 15 s each on 4 vCPUs (Intel Xeon), summing to 1.9 min.", "r²SCAN+rVV10 single point for the elastic constants, 8 runs (24 atoms, 60 k-points): 8 to 23 s each on 16 vCPUs, summing to 1.9 min.", "Together these used 12 vCPU-hours."]}}